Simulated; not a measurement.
{"series": "on hydroxylated α-Al₂O₃(0001), with 15.3 bridging OH per nm²: first HfL₄ binds at O–H and loses L as HL; and in this step the grafted group loses L as HL to another O–H", "what_changes": "the ligand L", "about": "These values are gathered from the members' own records, and the series may have further members that aren't given here. A pair of members is compared in the methods that have both. The methods disagree on it if two put it in opposite orders, each by more than any stated margin, and it's otherwise too close to tell if one is within that margin. Signs are counted likewise. A percentage is null where the mean size is within the margin. Agreement between methods doesn't show that they're right.", "quantities": [{"quantity": "the barrier from the lowest earlier minimum on the surface to the saddle, in eV", "methods_and_checks": ["Plane-wave PAW DFT on slabs in the DFT code, with no zero-point terms. A learned potential proposed the structures, r²SCAN+rVV10 converged them, and any other method is a single point on those. This sort of step missed our check against measurements. Against 4 measured apparent activation energies, of silanes with silica's OH and of water with Al–CH₃, with zero-point terms added, r²SCAN+rVV10 was off by 0.27 eV on average (31% of their mean size), and too low in 2. On the same structures the error was 0.26 eV (30%) in HSE06-D3(BJ), 0.28 eV (33%) in rev-vdW-DF2, 0.48 eV (56%) in RPBE. Of 5 differences over 0.3 eV between those cases, r²SCAN+rVV10 had the right sign in 3, and was off by 0.45 eV (55%) on average. One reference was measured in supercritical CO₂, and one is our slope through two measured rates. No barrier of a metal precursor, or on a nitride, was checked. As a rough test of energies, one molecule's ligand exchanges in r²SCAN+rVV10 released this share of a whole cycle's measured heat, which includes the film's condensation: 72% for Al₂O₃. RPBE has no dispersion term, so can put a state that dispersion binds, as it does a large adsorbed molecule, far too high. The methods' agreement is therefore also counted without it."], "members": [{"member": "Cl", "note": "Its own record lists a doubt. Its largest rise ends at a product far above its lowest.", "r²SCAN+rVV10": 1.77, "HSE06-D3(BJ)": 1.79, "rev-vdW-DF2": 1.68, "RPBE": 1.67, "ωB97M-V": 1.87}, {"member": "NEtMe", "note": "Its own record lists a doubt. Its largest rise ends at a product far above its lowest.", "r²SCAN+rVV10": 0.01, "HSE06-D3(BJ)": 0.02, "rev-vdW-DF2": -0.02, "RPBE": 0.12, "ωB97M-V": 0.09}], "agreement": {"margin": 0.03, "all methods but RPBE": {"on_each_member's_sign": {"agree": 1, "disagree": 0, "too_close_to_tell": 1}, "on_each_pair's_order": {"agree": 1, "disagree": 0}}, "all methods": {"on_each_member's_sign": {"agree": 1, "disagree": 0, "too_close_to_tell": 1}, "on_each_pair's_order": {"agree": 1, "disagree": 0}}, "HSE06-D3(BJ) against r²SCAN+rVV10": {"on_each_member's_sign": {"agree": 1, "disagree": 0, "too_close_to_tell": 1}, "on_each_pair's_order": {"agree": 1, "disagree": 0}, "mean_difference": 0.015, "mean_absolute_difference_as_percent_of_the_mean_size": 1.7, "mean_absolute_difference_in_changes_between_members_as_percent_of_their_mean_size": 0.6}, "rev-vdW-DF2 against r²SCAN+rVV10": {"on_each_member's_sign": {"agree": 1, "disagree": 0, "too_close_to_tell": 1}, "on_each_pair's_order": {"agree": 1, "disagree": 0}, "mean_difference": -0.06, "mean_absolute_difference_as_percent_of_the_mean_size": 6.7, "mean_absolute_difference_in_changes_between_members_as_percent_of_their_mean_size": 3.4}, "ωB97M-V against r²SCAN+rVV10": {"on_each_member's_sign": {"agree": 1, "disagree": 0, "too_close_to_tell": 1}, "on_each_pair's_order": {"agree": 1, "disagree": 0}, "mean_difference": 0.09, "mean_absolute_difference_as_percent_of_the_mean_size": 10.1, "mean_absolute_difference_in_changes_between_members_as_percent_of_their_mean_size": 1.1}, "RPBE against r²SCAN+rVV10": {"on_each_member's_sign": {"agree": 1, "disagree": 0, "too_close_to_tell": 1}, "on_each_pair's_order": {"agree": 1, "disagree": 0}, "mean_difference": 0.005, "mean_absolute_difference_as_percent_of_the_mean_size": 11.8, "mean_absolute_difference_in_changes_between_members_as_percent_of_their_mean_size": 11.9}}}, {"quantity": "the largest rise on the whole way from the reactants to the products, any desorption included, in eV", "methods_and_checks": ["Plane-wave PAW DFT on slabs in the DFT code, with no zero-point terms. A learned potential proposed the structures, r²SCAN+rVV10 converged them, and any other method is a single point on those. This sort of step missed our check against measurements. Against 4 measured apparent activation energies, of silanes with silica's OH and of water with Al–CH₃, with zero-point terms added, r²SCAN+rVV10 was off by 0.27 eV on average (31% of their mean size), and too low in 2. On the same structures the error was 0.26 eV (30%) in HSE06-D3(BJ), 0.28 eV (33%) in rev-vdW-DF2, 0.48 eV (56%) in RPBE. Of 5 differences over 0.3 eV between those cases, r²SCAN+rVV10 had the right sign in 3, and was off by 0.45 eV (55%) on average. One reference was measured in supercritical CO₂, and one is our slope through two measured rates. No barrier of a metal precursor, or on a nitride, was checked. As a rough test of energies, one molecule's ligand exchanges in r²SCAN+rVV10 released this share of a whole cycle's measured heat, which includes the film's condensation: 72% for Al₂O₃. RPBE has no dispersion term, so can put a state that dispersion binds, as it does a large adsorbed molecule, far too high. The methods' agreement is therefore also counted without it."], "members": [{"member": "Cl", "note": "Its own record lists a doubt. Its largest rise ends at a product far above its lowest.", "r²SCAN+rVV10": 2.18, "HSE06-D3(BJ)": 2.17, "rev-vdW-DF2": 2.01, "RPBE": 1.67, "ωB97M-V": 2.2}, {"member": "NEtMe", "note": "Its own record lists a doubt. Its largest rise ends at a product far above its lowest.", "r²SCAN+rVV10": 1.02, "HSE06-D3(BJ)": 0.95, "rev-vdW-DF2": 0.92, "RPBE": 0.12, "ωB97M-V": 1.08}], "agreement": {"margin": 0.03, "all methods but RPBE": {"on_each_member's_sign": {"agree": 2, "disagree": 0}, "on_each_pair's_order": {"agree": 1, "disagree": 0}}, "all methods": {"on_each_member's_sign": {"agree": 2, "disagree": 0}, "on_each_pair's_order": {"agree": 1, "disagree": 0}}, "HSE06-D3(BJ) against r²SCAN+rVV10": {"on_each_member's_sign": {"agree": 2, "disagree": 0}, "on_each_pair's_order": {"agree": 1, "disagree": 0}, "mean_difference": -0.04, "mean_absolute_difference_as_percent_of_the_mean_size": 2.5, "mean_absolute_difference_in_changes_between_members_as_percent_of_their_mean_size": 5.2}, "rev-vdW-DF2 against r²SCAN+rVV10": {"on_each_member's_sign": {"agree": 2, "disagree": 0}, "on_each_pair's_order": {"agree": 1, "disagree": 0}, "mean_difference": -0.135, "mean_absolute_difference_as_percent_of_the_mean_size": 8.4, "mean_absolute_difference_in_changes_between_members_as_percent_of_their_mean_size": 6.0}, "ωB97M-V against r²SCAN+rVV10": {"on_each_member's_sign": {"agree": 2, "disagree": 0}, "on_each_pair's_order": {"agree": 1, "disagree": 0}, "mean_difference": 0.04, "mean_absolute_difference_as_percent_of_the_mean_size": 2.5, "mean_absolute_difference_in_changes_between_members_as_percent_of_their_mean_size": 3.4}, "RPBE against r²SCAN+rVV10": {"on_each_member's_sign": {"agree": 2, "disagree": 0}, "on_each_pair's_order": {"agree": 1, "disagree": 0}, "mean_difference": -0.705, "mean_absolute_difference_as_percent_of_the_mean_size": 44.1, "mean_absolute_difference_in_changes_between_members_as_percent_of_their_mean_size": 33.6}}}, {"quantity": "the reaction energy, in eV", "methods_and_checks": ["Plane-wave PAW DFT on slabs in the DFT code, with no zero-point terms. A learned potential proposed the structures, r²SCAN+rVV10 converged them, and any other method is a single point on those. This sort of step missed our check against measurements. Against 4 measured apparent activation energies, of silanes with silica's OH and of water with Al–CH₃, with zero-point terms added, r²SCAN+rVV10 was off by 0.27 eV on average (31% of their mean size), and too low in 2. On the same structures the error was 0.26 eV (30%) in HSE06-D3(BJ), 0.28 eV (33%) in rev-vdW-DF2, 0.48 eV (56%) in RPBE. Of 5 differences over 0.3 eV between those cases, r²SCAN+rVV10 had the right sign in 3, and was off by 0.45 eV (55%) on average. One reference was measured in supercritical CO₂, and one is our slope through two measured rates. No barrier of a metal precursor, or on a nitride, was checked. As a rough test of energies, one molecule's ligand exchanges in r²SCAN+rVV10 released this share of a whole cycle's measured heat, which includes the film's condensation: 72% for Al₂O₃. RPBE has no dispersion term, so can put a state that dispersion binds, as it does a large adsorbed molecule, far too high. The methods' agreement is therefore also counted without it."], "members": [{"member": "Cl", "note": "Its own record lists a doubt. Its largest rise ends at a product far above its lowest.", "r²SCAN+rVV10": 1.58, "HSE06-D3(BJ)": 1.58, "rev-vdW-DF2": 1.46, "RPBE": 1.01, "ωB97M-V": 1.6}, {"member": "NEtMe", "note": "Its own record lists a doubt. Its largest rise ends at a product far above its lowest.", "r²SCAN+rVV10": 0.18, "HSE06-D3(BJ)": 0.12, "rev-vdW-DF2": 0.07, "RPBE": -1.06, "ωB97M-V": 0.29}], "agreement": {"margin": 0.03, "all methods but RPBE": {"on_each_member's_sign": {"agree": 2, "disagree": 0}, "on_each_pair's_order": {"agree": 1, "disagree": 0}}, "all methods": {"on_each_member's_sign": {"agree": 1, "disagree": 1}, "on_each_pair's_order": {"agree": 1, "disagree": 0}}, "HSE06-D3(BJ) against r²SCAN+rVV10": {"on_each_member's_sign": {"agree": 2, "disagree": 0}, "on_each_pair's_order": {"agree": 1, "disagree": 0}, "mean_difference": -0.03, "mean_absolute_difference_as_percent_of_the_mean_size": 3.4, "mean_absolute_difference_in_changes_between_members_as_percent_of_their_mean_size": 4.3}, "rev-vdW-DF2 against r²SCAN+rVV10": {"on_each_member's_sign": {"agree": 2, "disagree": 0}, "on_each_pair's_order": {"agree": 1, "disagree": 0}, "mean_difference": -0.115, "mean_absolute_difference_as_percent_of_the_mean_size": 13.1, "mean_absolute_difference_in_changes_between_members_as_percent_of_their_mean_size": 0.7}, "ωB97M-V against r²SCAN+rVV10": {"on_each_member's_sign": {"agree": 2, "disagree": 0}, "on_each_pair's_order": {"agree": 1, "disagree": 0}, "mean_difference": 0.065, "mean_absolute_difference_as_percent_of_the_mean_size": 7.4, "mean_absolute_difference_in_changes_between_members_as_percent_of_their_mean_size": 6.4}, "RPBE against r²SCAN+rVV10": {"on_each_member's_sign": {"agree": 1, "disagree": 1}, "on_each_pair's_order": {"agree": 1, "disagree": 0}, "mean_difference": -0.905, "mean_absolute_difference_as_percent_of_the_mean_size": 102.8, "mean_absolute_difference_in_changes_between_members_as_percent_of_their_mean_size": 47.9}}}]}